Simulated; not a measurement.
{"formula": "TlCeCr2O8", "space_group": "C2/m", "property": "refractive index and optical absorption", "method": {"name": "r²SCAN+U by independent particles, moved to HSE06's gap, without excitons, local fields, phonons or spin–orbit coupling", "program": "dft", "known_error": "We have no test on magnets, and in our tests on 54 other crystals with direct gaps over 1.2 eV, it missed the refractive index measured below the gap by 3% on average."}, "notes": ["Spin–orbit coupling, which is left out, splits a partly filled f shell, and may change the gap and this spectrum markedly.", "The onsets share the error of HSE06's gap. We have no test on such magnets, and in our tests on 44 magnetic insulators of 3d metals HSE06 missed the measured gap by 0.7 eV on average.", "Coordinates of k are in the reciprocal axes of the conventional cell.", "The remaining notes are on the crystal's structure and ground state.", "In our tests on UO₂, CeO₂ and CeF₃, the gap in r²SCAN+U was about 1 to 3 eV too narrow (against the measured gaps in Chen and Kaltsoyannis, J. Phys. Chem. C 126, 11426, 2022; Lukens et al., Chemical Science, 2023; and Itoh et al., Journal of Luminescence, 2009).", "r²SCAN+U can choose the wrong magnetic order, or give one to a crystal that really has none."], "caution": "Some of these results are doubtful; see the notes after them.", "structure": {"cell": {"a": 8.95, "b": 5.873, "c": 8.352, "beta": 93.43}, "sites": [["Tl", "2a", 0, 0, 0], ["Ce", "2c", 0, 0, 0.5], ["Cr", "4i", 0.3853, 0, 0.7267], ["O", "4i", 0.2609, 0, 0.5732], ["O", "4i", 0.3076, 0, 0.894], ["O", "8j", 0.0104, 0.2673, 0.2856]], "relaxed_in": "r²SCAN+U (U = 1 eV on Ce and 1 eV on Cr)", "starting_structure": "a calculated one from the Alexandria database"}, "values": {"refractive_index_at_long_wavelengths": 1.95, "electronic_permittivity": 3.79, "refractive_index_at_589_nm": 2.01, "refractive_index_at_589_nm_by_polarisation": {"at 16° from a": 1.96, "at 13° from c": 2.04, "at 3° from b": 2.04}, "birefringence_at_long_wavelengths": 0.075, "birefringence_at_589_nm": 0.079, "abbe_number": null, "onset_of_direct_absorption_at_1_per_μm_eV": 4.54, "onset_above_band_gap_eV": 2.58, "onset_of_direct_absorption_at_10_per_μm_eV": 4.66, "direct_absorption_at_589_nm_per_μm": 0.2, "efficiency_of_an_ideal_solar_cell_0.5_μm_thick_by_direct_absorption_percent": 2.4}, "ground_state": {"method": "r²SCAN+U", "program": "dft", "energy_above_hull_meV_per_atom": 67, "magnetic_order": "ferromagnetic", "kind_of_order_is_decided_in_this_method": false}, "notes_on_the_results": {"notes": ["Every transition is moved up by 1.69 eV, which makes the least direct gap 1.97 eV, as in HSE06. That is also its band gap, to within 0.02 eV. The spectrum's run in the DFT code moved the transitions up by 1.59 eV, and our own script moved them from there to HSE06's direct gap, keeping their dipoles and finding the change in ε₁ by the Kramers–Kronig relation.", "The transition across r²SCAN+U's least direct gap, at the zone-boundary point k = (0, 0, 0.5), is forbidden or nearly so: its Kane energy 2|p|²/m is under 0.01 eV. The first transition at that point whose mean Kane energy is 1 eV or more lies 2.99 eV higher.", "Direct absorption that is under 1 per μm, but can still matter in a thick piece, begins at the least direct gap of 1.97 eV.", "Some polarisation reaches 1 per μm at 3.42 eV, but from 4.05 to 4.52 eV none does, and only at 4.60 eV do they all. The first polarisation lies at 4° from c and the last along b, 90° apart. In between, the strongest absorption falls back to 0.05 per μm, at 4.24 eV.", "Up to 9 eV, the mean ε₂, smoothed by 0.1 eV, has peaks of 4.5 at 5.1 eV, 4.3 at 6.9 eV and 6.4 at 8.6 eV.", "Light of 589 nm lies above the direct gap, so the index there is the real part of a complex one, which we haven't tested and which can change fast with the wavelength. The mean index rises by 0.0352 from 656 to 486 nm, for an Abbe number of 28.8, which doesn't count, since the crystal absorbs at or near those wavelengths.", "The mean indices, the absorption, its onsets and the efficiency are from n and k averaged over the three principal polarisations, whose permittivities are the eigenvalues of the complex tensor. The electronic permittivity is the mean of those eigenvalues in the static limit, and so needn't be the mean index squared. At 589 nm the three polarisations have indices of 1.96, 2.04 and 2.04, and coefficients 4πk/λ of 0.23, 0.19 and 0.18 per μm. The onsets that are given for single polarisations are for linear ones, which needn't be these. Where the polarisations differ much, a real film or powder can be far from their mean, depending on its grains' size and orientation.", "Sunlight (AM1.5G) offers 15.4 mA/cm² above the band gap of 1.96 eV, of which a film 500 nm thick on a mirror, with no reflection at its front, absorbs 1.7. With only the radiative loss of a perfect absorber with that gap, a film's efficiency would be 2.4%. That is as uncertain as the absorption near the edge.", "The shift exceeds the gap that it corrects, so the strength of the absorption near the edge is uncertain. Where that absorption is strong, the index is uncertain too, even at long wavelengths. In a magnet one shift for all transitions is crude, and those within an ion's own shell, which colour many such crystals, are missing. With Tl, spin–orbit coupling could lower the edge by anything from almost nothing to about 1.2 eV, and no value from this spectrum is corrected for that. If p, d or f levels of Tl form a band edge, spin–orbit coupling mixes them, which can brighten a weak or forbidden transition, though not one that parity forbids, and can shrink the spread between polarisations. r²SCAN+U misplaces the f levels of Ce, so the transitions from or to them are unreliable.", "A weaker band lies below the main absorption, and the onset at 1 per μm may be either's.", "The remaining notes are on the crystal's structure and ground state.", "The crystal's relaxation moved far from the starting structure.", "The magnetic order is undecided, since the lowest states are too close to rank with confidence.", "The magnetic order is in doubt, since the runs that ranked the orders may have filled the orbitals differently."]}, "run_times": {"this_property": ["HSE06 single point with band energies, 3 runs (12 atoms, 32 k-points, spin-polarised): from 13 min to 17 min (both of those: bands at 4 k-points) on 16 vCPUs (Intel Xeon), summing to 43 min.", "PBEsol+U single point (12 atoms, 12 k-points, spin-polarised): 15 s on 4 vCPUs (Intel Xeon).", "PBEsol+U single point (12 atoms, 12 k-points, spin-polarised): 12 s on 16 vCPUs (Intel Xeon).", "PBEsol+U search for the lowest filling of the orbitals (12 atoms, 12 k-points, spin-polarised, light settings): 15 s on 4 vCPUs (Intel Xeon).", "r²SCAN+U single point with independent-particle optics, 2 runs (12 atoms, 256 k-points, spin-polarised): 2.1 min (1 k-point for the optics, 37 empty bands) and 19 min (66 empty bands, k·p interpolation between the k-points) on 16 vCPUs (Intel Xeon).", "Together these used 17 vCPU-hours.", "Of these, the runs added for a hybrid functional (methods run: HSE06, PBEsol+U) used 12 vCPU-hours.", "Of these, the runs added for an absorption spectrum (methods run: r²SCAN+U) used 5.6 vCPU-hours.", "A calculation may also rest on runs that weren't added for it."]}}